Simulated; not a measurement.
{"formula": "InVO4", "space_group": "Cmcm", "property": "point defect", "of": {"defect": "Cl on O's site", "site": ["O", "8f", 0, 0.248, 0.0458]}, "method": {"name": "r²SCAN supercell at one k-point, searched from several starting structures in PBEsol, relaxed in VASP, given its energies by single points in our DFT code, corrected for its size, and set against HSE06's band edges", "program": "VASP 6.6.1 for the supercells' structures, with our DFT code for their energies, our DFT code for the band edges and the permittivity, and pydefect 0.10.1 for the correction", "known_error": "Twenty donors' levels were 0.15 eV from measured ones on average, but the seven deeper than 0.1 eV were 0.4 off and the worst 1.4; formation energies were 0.5 eV off for Schottky and Frenkel pairs, nearly all in halides, and a like calculation of neutral oxygen vacancies was 0.8 eV off. All those tests but the oxygen vacancies' had VASP's energies for the supercells, and not our DFT code's. The cells weren't relaxed again in our DFT code, which would usually change the energies only slightly. A capture's relaxation and emission peak are more sensitive to that."}, "notes": ["Charges from +1 to −1 were calculated, in a supercell of 72 atoms whose images lie 9.6 Å apart. There, at one mean-value k-point, away from Γ, VASP relaxed nine defect structures with PBEsol, and then, with r²SCAN, the best at each charge that the defect held. A relaxation stops, often at its first step in the second functional, once it is predicted to gain under 4 meV more in the first or 8 meV in the second, and that gain is counted. One that runs out of steps may have up to 50 meV left. The size correction (after Kumagai and Oba) uses a static permittivity of 7.9 to 10.8 by axis. Of two sites it is on the one that is lowest at a charge of +1, by 0.37 eV in PBEsol. Its other charges were started only there, and on another site its levels may differ.", "Each charge's spin was chosen in PBEsol, at a k-point that splits degenerate levels, so a higher one may be the true one. Only the nearest neighbours are listed, so longer bonds may be left out. In such a compound of V, HSE06's gap may be too wide as well as too narrow, and the levels' depths err with it. The edges' error also passes into the formation energies of charged states, and of those with a shallow or localised carrier.", "The remaining notes are on the crystal's structure and ground state.", "In our tests on thirteen oxides of pentavalent V, the gap in r²SCAN was from 13% narrower than the measured one to 30% wider, and more often wider."], "caution": "Some of these results are doubtful; see the notes after them.", "structure": {"cell": {"a": 5.745, "b": 8.523, "c": 6.645}, "sites": [["In", "4a", 0, 0, 0], ["V", "4c", 0, 0.3599, 0.25], ["O", "8f", 0, 0.248, 0.0458], ["O", "8g", 0.2431, 0.9752, 0.25]], "relaxed_in": "r²SCAN", "starting_structure": "a measured one from the Crystallography Open Database"}, "values": {"host_band_gap_eV": 4.71, "stable_charges": [1, 0], "further_charges_may_be_stable": true, "transition_levels": [{"charges": "+1/0", "above_valence_band_eV": 3.13, "below_conduction_band_eV": 1.58}], "formation_energy_with_fermi_level_at_valence_band_top_eV": {"+1": -1.57, "0": 1.56}, "formation_energy_with_fermi_level_in_mid_gap_eV": 0.79, "growth_for_these_energies": {"favours_the_defect": "most", "chemical_potentials_from_elements_at_0_K_eV": {"Cl": -1.4, "O": -2.19}, "in_equilibrium_with": ["solid InCl₃ (structure by analogy)", "solid V₆O₁₁ from the Materials Project", "solid InOCl from the Materials Project"]}, "unpaired_electrons": {"+1": 0, "0": 1}, "capture_of_a_carrier": {"charge_before": 0, "captures": "hole", "zero_phonon_line_eV": 3.13, "relaxation_energy_eV": 0.95, "mean_phonon_energy_meV": 72, "huang_rhys_factor": 13.2, "classical_barrier_to_nonradiative_capture_eV": 1.25, "emission_peak_if_radiative_eV": 2.18, "emission_width_at_300_K_eV": 0.65}}, "ground_state": {"method": "r²SCAN", "program": "our DFT code", "energy_above_hull_meV_per_atom": 0, "magnetic_order": "none"}, "notes_on_the_results": {"notes": ["Aligned by the mean electrostatic potential, HSE06's valence-band top lies 0.67 eV below r²SCAN's, and its conduction-band bottom 0.47 eV above r²SCAN's, whose gap is 3.57 eV with the supercell's settings. Unless it is said below, a deep level stays put while those edges move, so its depth changes by that edge's shift.", "The formation energies and levels are from single points in our DFT code with r²SCAN, at the same k-point, on the structures that VASP relaxed: the perfect cell's and the defect's at charges of +1, 0 and −1. The elements' energies are our DFT code's too, as the chemical potentials are. The structures, the spins, the orbitals that decide which states count and the relaxation that follows a capture are VASP's. So are r²SCAN's own gap and band edges above, and the energy by which the perfect crystal traps a carrier, which therefore compares only roughly with the energies here.", "At a charge of +1, it has 1 V at 2.16 Å and 1 In at 2.63 Å, where O had 1 V at 1.66 Å and 1 In at 2.14 Å, and lies 0.6 Å off the site. At a charge of 0, with one unpaired electron and 87% of the atoms' spin on one V, it has 1 V at 2.25 Å and 1 In at 2.54 Å, where O had 1 V at 1.66 Å and 1 In at 2.14 Å, and lies 0.5 Å off the site. At a charge of −1, with two unpaired electrons and 78% of the atoms' spin on one V, it has 1 V at 2.27 Å and 1 In at 2.50 Å, where O had 1 V at 1.66 Å and 1 In at 2.14 Å, and lies 0.5 Å off the site.", "At a charge of 0 the defect can capture a hole from the valence-band top, which frees 3.13 eV. The atoms then move, by 2.4 amu^½ Å in mass-weighted distance, and give 0.95 eV to phonons, so the emission peaks at 2.18 eV. Of that relaxation, 0.29 eV is the correction for the cell's size, mostly for the ions' polarisation beyond it. The motion and its forces are only those within the cell. By the forces that set off that motion, the phonons' mean energy is 72 meV, and so the Huang–Rhys factor is 13. That makes the band 0.61 eV wide at half its height in the cold, and 0.65 eV at 300 K. The two states' parabolas cross 1.3 eV up, which is the classical barrier to capture without light. Any error in HSE06's gap passes into these energies. Stiff modes rule the phonons' mean energy, so the Huang–Rhys factor is a lower bound. The hole is taken from its band's edge, though by this method it first traps itself in this crystal, by 0.33 eV, which would lower the zero-phonon line by as much. In our tests in GaN, this method's emission peaks were 0.15 to 0.9 eV too low.", "At a charge of −1, but for the move of the conduction-band bottom to HSE06's, electrons are bound hardly more deeply than in the perfect crystal, if at all, and may lie on the host. So that charge isn't counted. Whether a charge more negative than 0 is stable isn't known, since that turns on an energy that this method can't give.", "These numbers aren't settled, and are only for information. With the Fermi level at the valence-band top, the formation energy came out at 5.81 eV at a charge of −1. Counted from the valence-band top, the runs put the level (0/−1) at 4.25 eV.", "Cl₂ and O₂ are taken as no richer than at 1000 K and 1 bar, and all else is at 0 K. With the Fermi level less than 1.57 eV above the valence-band top its energy is below zero, so it would form until it had pushed the Fermi level back."]}, "run_times": {"this_property": ["Our DFT code, r²SCAN single point, 5 runs: from 9 s (12 atoms, 60 k-points) to 55 s (72 atoms, 1 k-point) on 4 vCPUs (Intel Xeon), summing to 3.4 min.", "Our DFT code, HSE06 single point with band energies (12 atoms, 45 k-points, bands at 1 k-point): 47 s on 16 vCPUs (Intel Xeon).", "Our DFT code, r²SCAN single point with band energies (12 atoms, 180 k-points, bands at 4 k-points): 18 s on 4 vCPUs (Intel Xeon).", "Our DFT code, r²SCAN DFPT Γ-point phonons, permittivity and Born charges with their ground state (12 atoms, 60 k-points, further k-points of its own for the field's response): 28 s on 16 vCPUs (AMD EPYC).", "pydefect, finite-size charge corrections, 11 runs: 2 to 3 s each on 4 vCPUs (AMD EPYC), summing to 28 s.", "Its runs, timed or not, include those on the perfect crystal, and any on an element, but not those behind its hull of competing phases."]}}